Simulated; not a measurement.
{"formula": "BaVS3", "space_group": "Cc", "property": "electronic permittivity and Born charges", "method": {"name": "HSE06 perturbation theory, with the ions held, on the structure from r²SCAN, in its magnetic order and averaged over that order's domains", "program": "dft", "known_error": "In our tests of HSE06 on 15 magnetic insulators, beside four in which it gave no value or didn't finish, the electronic permittivity was typically 6% from the measured one, and no crystal's mean error was much over 10%, except in two compounds of Eu, whose values were 20 and 51% too high."}, "notes": ["The indices and the reflectance, at normal incidence, hold well below the gap and above the vibrations, and the polarisability is by Clausius and Mossotti's relation. A single permittivity is a mean over directions, and the single index and the reflectance follow from the mean electronic permittivity. The principal indices are listed lowest first, and the birefringence is their spread.", "Tensors have x along a and y in the plane of a and b, and a Born tensor is that of the atom at its site's listed position, with a row for each direction of the field. An element's sites are numbered in the structure's order.", "The structure's stability wasn't tested in HSE06.", "The remaining notes are on the crystal's structure and ground state.", "r²SCAN can choose the wrong magnetic order, or give one to a crystal that really has none."], "caution": "Some of these results are doubtful; see the notes after them.", "structure": {"cell": {"a": 6.882, "b": 11.819, "c": 5.922, "beta": 99.84}, "sites": [["Ba", "4a", 0, 0.1703, 0], ["V", "4a", 0.0161, 0.457, 0.6855], ["S", "4a", 0.017, 0.2975, 0.5146], ["S", "4a", 0.2461, 0.4381, 0.0302], ["S", "4a", 0.2834, 0.0593, 0.4337]], "relaxed_in": "r²SCAN", "starting_structure": "a calculated one from the Materials Project"}, "values": {"electronic_permittivity": 6.5, "refractive_index": 2.55, "principal_refractive_indices": [2.361, 2.546, 2.726], "birefringence": 0.366, "reflectance_below_the_gap": 0.19, "electronic_polarisability_Å3_per_formula_unit": 18.3, "electronic_permittivity_tensor": [[5.63, 0, -0.32], [0, 6.48, 0], [-0.32, 0, 7.38]], "born_charges_e": [{"site": "Ba", "mean": 3.04, "tensor": [[3.11, 0.03, 0.3], [0.12, 3.24, -0.15], [0.14, 0.11, 2.77]]}, {"site": "V", "mean": 2.68, "tensor": [[1.6, 0.05, -0.35], [-0.12, 2.73, -0.02], [-0.19, -0.37, 3.7]]}, {"site": "S1", "mean": -1.81, "tensor": [[-1.06, 0.12, 0.21], [0.22, -2.86, -0.79], [0.22, -0.75, -1.5]]}, {"site": "S2", "mean": -1.96, "tensor": [[-1.77, 0.45, -0.18], [0.66, -1.55, 0.07], [-0.23, -0.2, -2.54]]}, {"site": "S3", "mean": -1.95, "tensor": [[-1.88, 0.37, 0.01], [0.62, -1.56, 0.63], [0.05, 0.79, -2.43]]}]}, "ground_state": {"method": "r²SCAN", "program": "dft", "energy_above_hull_meV_per_atom": 6, "magnetic_order": "ferromagnetic"}, "notes_on_the_results": {"notes": ["Where the gap without exact exchange is narrow or closed, as it is here, HSE06's electronic permittivity can be far off.", "The remaining notes are on the crystal's structure and ground state.", "The crystal's relaxation began in space group C222_1 with 10 atoms in the primitive cell, and didn't keep that symmetry.", "Without a U, the gap in r²SCAN of a compound with moments on an open d shell can be several times too narrow."]}, "run_times": {"this_property": ["HSE06 single point (10 atoms, 36 k-points, spin-polarised): 65 s on 16 vCPUs (Intel Xeon).", "HSE06 DFPT permittivity and Born charges with their ground state (10 atoms, 36 k-points, further k-points of its own for the field's response, spin-polarised): 11 min on 32 vCPUs (Intel Xeon).", "Together these used 5.9 vCPU-hours."]}}